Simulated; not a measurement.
{"formula": "K2CdZnF6", "space_group": "Fm-3m", "property": "electric field gradients and quadrupole couplings", "method": {"name": "r²SCAN", "program": "dft", "known_error": "In our tests on 74 crystals, 83 quadrupole couplings of various elements lay typically 10% from the measured ones, and within 25% four times in five, though small ones can be far off."}, "notes": ["The gradients are for atoms at rest. Vzz is the tensor's principal value of largest size.", "The remaining notes are on the crystal's structure and ground state.", "The gap of a halide in r²SCAN is typically 25 to 35% too narrow, by our tests."], "values": {"sites": {"K": {"Vzz_1e21_V_per_m2": 0.0}, "Cd": {"Vzz_1e21_V_per_m2": 0.0}, "Zn": {"Vzz_1e21_V_per_m2": 0.0}, "F": {"Vzz_1e21_V_per_m2": 8.3, "asymmetry": 0.0, "Vzz_axis": "along ⟨100⟩ (along its bonds to Cd and Zn)"}}}, "structure": {"cell": {"a": 8.421}, "sites": [["K", "8c", 0.25, 0.25, 0.25], ["Cd", "4a", 0, 0, 0], ["Zn", "4b", 0.5, 0.5, 0.5], ["F", "24e", 0.2609, 0, 0]], "relaxed_in": "r²SCAN", "starting_structure": "a calculated one from the Alexandria database"}, "ground_state": {"method": "r²SCAN", "program": "dft", "energy_above_hull_meV_per_atom": 10, "magnetic_order": "none"}, "notes_on_the_results": {"notes": ["Among the atoms of F, Vzz lies along 3 different directions.", "By Löwdin's projections, F's p orbital along the axis of Vzz holds 1.87 electrons, and the two across it 1.97 each on average. These counts move charge from anions to cations, so they compare only between sites with like neighbours, and to about 0.03 electron. In our tests an imbalance of under 0.2 electron followed the gradient poorly."]}, "run_times": {"this_property": ["r²SCAN single point with electric field gradients (10 atoms, 7×7×7 k-mesh): 9 s on 4 vCPUs (Intel Xeon).", "r²SCAN single point (10 atoms, 7×7×7 k-mesh): 10 s on 4 vCPUs (Intel Xeon).", "Together these used 76 vCPU-seconds."]}}